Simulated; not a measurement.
{"material": "In₀.₂₅Al₀.₄₃₇₅Ga₀.₃₁₂₅N/In₀.₂₅Ga₀.₇₅N on ZnO(0001)", "family": "junctions of wurtzite nitrides and oxides", "design": {"substrate": "ZnO", "face": "0001", "first": "In0.25Al0.4375Ga0.3125N", "second": "In0.25Ga0.75N"}, "junction": "In₀.₂₅Al₀.₄₃₇₅Ga₀.₃₁₂₅N/In₀.₂₅Ga₀.₇₅N on ZnO(0001)", "substrate": "ZnO", "face": "0001", "method": "VASP 6.6.1, with our DFT code for larger cells. Each layer is strained to the substrate's lattice and relaxed in r²SCAN+rVV10. Its band edges are HSE06's, plus the shift that spin–orbit coupling gives the valence edge in r²SCAN. A superlattice of the two, relaxed in r²SCAN, lines them up. An alloy's conduction edge is the centre of its lowest unfolded valley. For both layers, our DFT code then relaxed the small cell and several random ones of 256 atoms in r²SCAN+rVV10, under the same strain, and calculated their levels in HSE06. The random cells' mean edges take the place of the small cell's. They are lined up with that cell by the mean potential at their atoms. The two programs' energies are matched at the small cell's highest filled and lowest empty levels, and our DFT code's unfolded weights are scaled to match VASP's in the small cell. The superlattice, the spin–orbit shift and the structures that are shown are the small cell's.", "check_against_measurements": {"summary": "Against ten measured wurtzite junctions, all with GaN or ZnO as one side, changes in the barrier for holes were worse than predicting none. That comes from ScAlN on GaN, which missed a second-hand value (Jin et al., 2020, as quoted by Lonergan et al., 2026) by 0.79 eV. Our DFT code gives the same barrier within 0.01, and the cause is unchecked. Scandium was left out of these rules after that was seen. The other nine missed by 0.07 on average, where their measured barriers average only 0.11 and none is over 0.25, so they miss the bar too. Of four barriers for electrons, two came out at about half the measured value, and one at over twice it. Larger barriers are unchecked, and the gaps weren't scored.", "properties": {"barrier for electrons": {"bar": "missed, with only four measured junctions against the six needed, which were 0.18 eV off on barriers that average 0.33", "least_change_taken_as_resolved": "0.35 eV"}, "barrier for holes": {"bar": "missed, with an error in a change of 0.25 eV, or 0.09 without one junction with scandium, where predicting no change has 0.17 and the bar is half of that", "least_change_taken_as_resolved": "0.35 eV"}}, "failed": {"barrier for holes, counting one junction with scandium, which was then left out of the family": "an error in a change of 0.25 eV, against a bar of 0.09 and 0.17 for predicting no change"}}, "limits": "The atoms are at rest and the interfaces abrupt. Each layer is taken as coherent and uniform, whether or not it could be grown so. This method's gaps are mostly too small, by up to about 0.3 eV in cubic III–V compounds, 0.5 in cubic II–VI ones and 0.9 in ZnO, so it can close a narrow gap that is really open. On this polar face the layers' polarisation gives them fields. The barriers are the steps at the interfaces, without those. In both layers, the small cell lines indium up in a chain, which tends to lift and split its top valence levels. That is why the edges are from larger cells. The splitting and the structures that are shown, the superlattice's too, have the chain, and aren't the random alloy's. The random cells' standard errors are only from the scatter between them, and their edges aren't known to have converged with their size. In the first layer, the highest level of some random cells is a tail state with little of Γ's weight, and their band itself lies lower. The line-up is the mean over two cuts of the alloy's cell, of which the first is shown. The check against measurements was made without the larger cells, so it doesn't test that step.", "definition": "A barrier is the step in energy that a carrier meets in passing from the first layer into the second, as the mean of the superlattice's two interfaces. For electrons it is the second layer's conduction edge less the first's, and for holes the first layer's valence edge less the second's.", "barriers_eV": {"HSE06": {"electrons": -0.397, "holes": -0.351}, "HSE06 with spin–orbit coupling": {"electrons": -0.397, "holes": -0.349}}, "alignment_as_calculated": "of type I, with both carriers in the second layer, though its smaller barrier is near enough to zero for the method's error to change the type", "fields_along_0001_in_the_superlattices_layers_MV_per_cm": [1.5, -1.9], "first_layer": {"material": "In0.25Al0.4375Ga0.3125N", "cell": "one special quasirandom structure of 32 atoms, and 12 random cells of 256 for its edges", "unstrained_a_by_Vegards_law_A": 3.237, "mean_strain_in_plane_percent": -0.28, "strain_along_growth_axis_percent": 0.59, "mean_tensile_stress_in_plane_GPa": -0.5, "mean_bond_lengths_A": {"Al–N": 1.914, "Ga–N": 1.964, "In–N": 2.107}, "band_gap_eV": {"HSE06": 3.04, "HSE06 with spin–orbit coupling": 3.041}, "standard_errors_of_the_random_cells_mean_eV": {"valence_edge": 0.022, "conduction_edge": 0.007, "gap": 0.027}, "small_cells_HSE06_valleys_above_its_own_conduction_edge_eV": {"Γ": [0.0], "U": [2.19, 2.13, 2.16], "K": [2.89], "M": [3.1, 3.01, 3.04]}, "small_cells_r2SCAN_splitting_of_top_two_valence_bands_by_strain_and_its_low_symmetry_eV": 0.077, "small_cells_own_highest_level_above_the_valence_edge_eV": 0.174, "structure_before_relaxing": {"cell_A": [[6.456, 0.0, 0.0], [-3.228, 5.591, 0.0], [0.0, 0.0, 10.461]], "symbols": ["In", "N", "Ga", "N", "Ga", "N", "Al", "N", "Ga", "N", "Al", "N", "In", "N", "Al", "N", "Al", "N", "Al", "N", "Ga", "N", "In", "N", "Al", "N", "Al", "N", "In", "N", "Ga", "N"], "positions_A": [[0.0, 1.864, 1.308], [0.0, 1.864, 3.269], [1.614, 0.932, 3.923], [1.614, 0.932, 0.654], [0.0, 1.864, 6.538], [0.0, 1.864, 8.5], [1.614, 0.932, 9.154], [1.614, 0.932, 5.885], [-1.614, 4.659, 1.308], [-1.614, 4.659, 3.269], [0.0, 3.727, 3.923], [0.0, 3.727, 0.654], [-1.614, 4.659, 6.538], [-1.614, 4.659, 8.5], [0.0, 3.727, 9.154], [0.0, 3.727, 5.885], [3.228, 1.864, 1.308], [3.228, 1.864, 3.269], [4.842, 0.932, 3.923], [4.842, 0.932, 0.654], [3.228, 1.864, 6.538], [3.228, 1.864, 8.5], [4.842, 0.932, 9.154], [4.842, 0.932, 5.885], [1.614, 4.659, 1.308], [1.614, 4.659, 3.269], [3.228, 3.727, 3.923], [3.228, 3.727, 0.654], [1.614, 4.659, 6.538], [1.614, 4.659, 8.5], [3.228, 3.727, 9.154], [3.228, 3.727, 5.885]]}, "structure_after_relaxing": {"cell_A": [[6.456, 0.0, 0.0], [-3.228, 5.591, 0.0], [0.0, 0.0, 10.505]], "symbols": ["In", "N", "Ga", "N", "Ga", "N", "Al", "N", "Ga", "N", "Al", "N", "In", "N", "Al", "N", "Al", "N", "Al", "N", "Ga", "N", "In", "N", "Al", "N", "Al", "N", "In", "N", "Ga", "N"], "positions_A": [[0.033, 1.861, 1.34], [-0.037, 1.871, 3.446], [1.621, 0.933, 3.932], [1.764, 0.916, 0.58], [0.006, 1.889, 6.511], [0.126, 1.95, 8.536], [1.634, 0.958, 9.184], [1.613, 1.021, 5.871], [-1.587, 4.675, 1.291], [-1.609, 4.628, 3.279], [-0.007, 3.721, 3.897], [0.05, 3.848, 0.624], [-1.631, 4.638, 6.594], [-1.587, 4.672, 8.742], [0.016, 3.732, 9.243], [-0.017, 3.634, 5.751], [3.223, 1.847, 1.355], [3.245, 1.867, 3.254], [4.82, 0.939, 3.91], [4.716, 0.855, 0.83], [3.214, 1.89, 6.498], [3.1, 1.922, 8.471], [4.826, 0.954, 9.211], [4.832, 1.039, 5.83], [1.598, 4.654, 1.364], [1.601, 4.653, 3.293], [3.225, 3.707, 3.829], [3.192, 3.697, 0.767], [1.626, 4.638, 6.525], [1.592, 4.527, 8.644], [3.212, 3.705, 9.287], [3.24, 3.616, 5.693]]}}, "second_layer": {"material": "In0.25Ga0.75N", "cell": "one special quasirandom structure of 32 atoms, and 6 random cells of 256 for its edges", "unstrained_a_by_Vegards_law_A": 3.272, "mean_strain_in_plane_percent": -1.34, "strain_along_growth_axis_percent": 0.93, "mean_tensile_stress_in_plane_GPa": -5.3, "mean_bond_lengths_A": {"Ga–N": 1.954, "In–N": 2.102}, "band_gap_eV": {"HSE06": 2.293, "HSE06 with spin–orbit coupling": 2.295}, "standard_errors_of_the_random_cells_mean_eV": {"valence_edge": 0.012, "conduction_edge": 0.003, "gap": 0.014}, "small_cells_HSE06_valleys_above_its_own_conduction_edge_eV": {"Γ": [0.0], "U": [2.54, 2.55, 2.57], "K": [3.54], "M": [3.72, 3.73, 3.72]}, "small_cells_r2SCAN_splitting_of_top_two_valence_bands_by_strain_and_its_low_symmetry_eV": 0.055, "small_cells_own_highest_level_above_the_valence_edge_eV": 0.007, "structure_before_relaxing": {"cell_A": [[6.456, 0.0, 0.0], [-3.228, 5.591, 0.0], [0.0, 0.0, 10.715]], "symbols": ["In", "N", "Ga", "N", "Ga", "N", "Ga", "N", "Ga", "N", "In", "N", "Ga", "N", "Ga", "N", "Ga", "N", "Ga", "N", "In", "N", "Ga", "N", "Ga", "N", "Ga", "N", "In", "N", "Ga", "N"], "positions_A": [[0.0, 1.864, 1.339], [0.0, 1.864, 3.348], [1.614, 0.932, 4.018], [1.614, 0.932, 0.67], [0.0, 1.864, 6.697], [0.0, 1.864, 8.706], [1.614, 0.932, 9.375], [1.614, 0.932, 6.027], [-1.614, 4.659, 1.339], [-1.614, 4.659, 3.348], [0.0, 3.727, 4.018], [0.0, 3.727, 0.67], [-1.614, 4.659, 6.697], [-1.614, 4.659, 8.706], [0.0, 3.727, 9.375], [0.0, 3.727, 6.027], [3.228, 1.864, 1.339], [3.228, 1.864, 3.348], [4.842, 0.932, 4.018], [4.842, 0.932, 0.67], [3.228, 1.864, 6.697], [3.228, 1.864, 8.706], [4.842, 0.932, 9.375], [4.842, 0.932, 6.027], [1.614, 4.659, 1.339], [1.614, 4.659, 3.348], [3.228, 3.727, 4.018], [3.228, 3.727, 0.67], [1.614, 4.659, 6.697], [1.614, 4.659, 8.706], [3.228, 3.727, 9.375], [3.228, 3.727, 6.027]]}, "structure_after_relaxing": {"cell_A": [[6.456, 0.0, 0.0], [-3.228, 5.591, 0.0], [0.0, 0.0, 10.727]], "symbols": ["In", "N", "Ga", "N", "Ga", "N", "Ga", "N", "Ga", "N", "In", "N", "Ga", "N", "Ga", "N", "Ga", "N", "Ga", "N", "In", "N", "Ga", "N", "Ga", "N", "Ga", "N", "In", "N", "Ga", "N"], "positions_A": [[0.011, 1.86, 1.331], [0.015, 1.773, 3.425], [1.604, 0.91, 4.026], [1.711, 0.877, 0.597], [-0.006, 1.833, 6.731], [-0.011, 1.845, 8.74], [1.616, 0.915, 9.39], [1.528, 0.867, 6.001], [-1.615, 4.677, 1.304], [-1.691, 4.727, 3.244], [-0.013, 3.756, 4.071], [-0.013, 3.836, 0.612], [-1.64, 4.659, 6.734], [-1.645, 4.652, 8.718], [-0.024, 3.731, 9.385], [-0.086, 3.675, 6.19], [3.218, 1.846, 1.34], [3.219, 1.854, 3.337], [4.854, 0.927, 3.983], [4.743, 0.89, 0.644], [3.236, 1.879, 6.708], [3.227, 1.875, 8.842], [4.827, 0.931, 9.445], [4.94, 0.978, 5.918], [1.606, 4.67, 1.299], [1.692, 4.713, 3.26], [3.242, 3.75, 3.921], [3.231, 3.718, 0.706], [1.665, 4.666, 6.771], [1.626, 4.653, 8.891], [3.237, 3.723, 9.48], [3.34, 3.791, 5.864]]}}, "superlattice_before_relaxing": {"cell_A": [[6.456, 0.0, 0.0], [-3.228, 5.591, 0.0], [0.0, 0.0, 31.849]], "symbols": ["In", "N", "Ga", "N", "Ga", "N", "Al", "N", "Ga", "N", "Al", "N", "In", "N", "Al", "N", "Al", "N", "Al", "N", "Ga", "N", "In", "N", "Al", "N", "Al", "N", "In", "N", "Ga", "N", "In", "N", "Ga", "N", "Ga", "N", "Al", "N", "Al", "N", "Al", "N", "Al", "N", "Al", "N", "In", "N", "Ga", "N", "Ga", "N", "Ga", "N", "Ga", "N", "In", "N", "Ga", "N", "Ga", "N", "Ga", "N", "Ga", "N", "In", "N", "Ga", "N", "Ga", "N", "Ga", "N", "In", "N", "Ga", "N", "In", "N", "Ga", "N", "Ga", "N", "In", "N", "Ga", "N", "Ga", "N", "Ga", "N", "Ga", "N"], "positions_A": [[0.033, 1.861, 1.34], [-0.037, 1.871, 3.446], [1.621, 0.933, 3.932], [1.764, 0.916, 0.58], [0.006, 1.889, 6.511], [0.126, 1.95, 8.536], [1.634, 0.958, 9.184], [1.613, 1.021, 5.871], [-1.587, 4.675, 1.291], [-1.609, 4.628, 3.279], [-0.007, 3.721, 3.897], [0.05, 3.848, 0.624], [-1.631, 4.638, 6.594], [-1.587, 4.672, 8.742], [0.016, 3.732, 9.243], [-0.017, 3.634, 5.751], [3.223, 1.847, 1.355], [3.245, 1.867, 3.254], [4.82, 0.939, 3.91], [4.716, 0.855, 0.83], [3.214, 1.89, 6.498], [3.1, 1.922, 8.471], [4.826, 0.954, 9.211], [4.832, 1.039, 5.83], [1.598, 4.654, 1.364], [1.601, 4.653, 3.293], [3.225, 3.707, 3.829], [3.192, 3.697, 0.767], [1.626, 4.638, 6.525], [1.592, 4.527, 8.644], [3.212, 3.705, 9.287], [3.24, 3.616, 5.693], [0.033, 1.861, 11.846], [-0.037, 1.871, 13.952], [1.621, 0.933, 14.437], [1.764, 0.916, 11.086], [-1.587, 4.675, 11.797], [-1.609, 4.628, 13.785], [-0.007, 3.721, 14.402], [0.05, 3.848, 11.13], [3.223, 1.847, 11.86], [3.245, 1.867, 13.759], [4.82, 0.939, 14.416], [4.716, 0.855, 11.336], [1.598, 4.654, 11.869], [1.601, 4.653, 13.799], [3.225, 3.707, 14.335], [3.192, 3.697, 11.273], [0.011, 1.86, 17.089], [0.015, 1.773, 19.184], [1.604, 0.91, 19.784], [1.711, 0.877, 16.355], [-0.006, 1.833, 22.489], [-0.011, 1.845, 24.499], [1.616, 0.915, 25.149], [1.528, 0.867, 21.76], [-1.615, 4.677, 17.062], [-1.691, 4.727, 19.002], [-0.013, 3.756, 19.83], [-0.013, 3.836, 16.371], [-1.64, 4.659, 22.492], [-1.645, 4.652, 24.477], [-0.024, 3.731, 25.144], [-0.086, 3.675, 21.948], [3.218, 1.846, 17.098], [3.219, 1.854, 19.095], [4.854, 0.927, 19.741], [4.743, 0.89, 16.403], [3.236, 1.879, 22.466], [3.227, 1.875, 24.6], [4.827, 0.931, 25.203], [4.94, 0.978, 21.676], [1.606, 4.67, 17.058], [1.692, 4.713, 19.018], [3.242, 3.75, 19.68], [3.231, 3.718, 16.464], [1.665, 4.666, 22.529], [1.626, 4.653, 24.65], [3.237, 3.723, 25.238], [3.34, 3.791, 21.622], [0.011, 1.86, 27.816], [0.015, 1.773, 29.911], [1.604, 0.91, 30.512], [1.711, 0.877, 27.083], [-1.615, 4.677, 27.789], [-1.691, 4.727, 29.729], [-0.013, 3.756, 30.557], [-0.013, 3.836, 27.098], [3.218, 1.846, 27.825], [3.219, 1.854, 29.822], [4.854, 0.927, 30.469], [4.743, 0.89, 27.13], [1.606, 4.67, 27.785], [1.692, 4.713, 29.745], [3.242, 3.75, 30.407], [3.231, 3.718, 27.192]]}, "superlattice_after_relaxing": {"cell_A": [[6.456, 0.0, 0.0], [-3.228, 5.591, 0.0], [0.0, 0.0, 31.849]], "symbols": ["In", "N", "Ga", "N", "Ga", "N", "Al", "N", "Ga", "N", "Al", "N", "In", "N", "Al", "N", "Al", "N", "Al", "N", "Ga", "N", "In", "N", "Al", "N", "Al", "N", "In", "N", "Ga", "N", "In", "N", "Ga", "N", "Ga", "N", "Al", "N", "Al", "N", "Al", "N", "Al", "N", "Al", "N", "In", "N", "Ga", "N", "Ga", "N", "Ga", "N", "Ga", "N", "In", "N", "Ga", "N", "Ga", "N", "Ga", "N", "Ga", "N", "In", "N", "Ga", "N", "Ga", "N", "Ga", "N", "In", "N", "Ga", "N", "In", "N", "Ga", "N", "Ga", "N", "In", "N", "Ga", "N", "Ga", "N", "Ga", "N", "Ga", "N"], "positions_A": [[-0.006, 1.802, 1.29], [-0.031, 1.865, 3.412], [1.633, 0.943, 3.909], [1.761, 0.866, 0.612], [0.02, 1.897, 6.507], [0.136, 1.961, 8.542], [1.64, 0.969, 9.206], [1.626, 1.028, 5.857], [-1.621, 4.654, 1.337], [-1.618, 4.629, 3.302], [0.007, 3.721, 3.862], [0.039, 3.842, 0.804], [-1.616, 4.642, 6.584], [-1.576, 4.685, 8.743], [0.024, 3.741, 9.258], [-0.001, 3.637, 5.726], [3.235, 1.833, 1.278], [3.274, 1.87, 3.2], [4.837, 0.947, 3.914], [4.697, 0.82, 0.624], [3.223, 1.891, 6.511], [3.11, 1.926, 8.487], [4.84, 0.968, 9.243], [4.841, 1.045, 5.831], [1.615, 4.662, 1.347], [1.631, 4.676, 3.277], [3.233, 3.705, 3.836], [3.183, 3.694, 0.671], [1.63, 4.643, 6.534], [1.598, 4.543, 8.656], [3.222, 3.717, 9.293], [3.243, 3.614, 5.699], [0.041, 1.885, 11.918], [-0.033, 1.899, 14.047], [1.654, 0.926, 14.465], [1.762, 0.931, 11.119], [-1.586, 4.681, 11.824], [-1.612, 4.63, 13.813], [0.004, 3.777, 14.468], [0.055, 3.856, 11.15], [3.228, 1.871, 11.888], [3.25, 1.903, 13.791], [4.8, 0.922, 14.431], [4.728, 0.872, 11.375], [1.609, 4.66, 11.889], [1.613, 4.653, 13.812], [3.224, 3.732, 14.421], [3.199, 3.71, 11.277], [-0.013, 1.87, 17.012], [0.01, 1.776, 19.129], [1.599, 0.914, 19.74], [1.725, 0.889, 16.383], [-0.009, 1.832, 22.47], [-0.017, 1.838, 24.496], [1.604, 0.907, 25.159], [1.522, 0.865, 21.733], [-1.622, 4.676, 17.03], [-1.696, 4.721, 18.978], [-0.008, 3.755, 19.792], [-0.001, 3.868, 16.346], [-1.643, 4.657, 22.474], [-1.646, 4.647, 24.475], [-0.032, 3.718, 25.155], [-0.09, 3.673, 21.923], [3.232, 1.867, 17.067], [3.225, 1.864, 19.071], [4.858, 0.933, 19.715], [4.72, 0.883, 16.313], [3.228, 1.87, 22.457], [3.217, 1.861, 24.602], [4.824, 0.925, 25.205], [4.935, 0.976, 21.66], [1.62, 4.682, 17.026], [1.701, 4.718, 18.992], [3.242, 3.752, 19.671], [3.227, 3.729, 16.348], [1.654, 4.666, 22.521], [1.615, 4.645, 24.652], [3.232, 3.715, 25.223], [3.331, 3.787, 21.621], [-0.006, 1.841, 27.875], [-0.01, 1.746, 30.003], [1.637, 0.897, 30.511], [1.693, 0.866, 27.111], [-1.635, 4.658, 27.81], [-1.726, 4.7, 29.769], [-0.003, 3.773, 30.54], [-0.024, 3.814, 27.127], [3.214, 1.843, 27.822], [3.218, 1.857, 29.817], [4.801, 0.887, 30.509], [4.74, 0.88, 27.139], [1.608, 4.655, 27.781], [1.706, 4.699, 29.741], [3.211, 3.724, 30.49], [3.225, 3.707, 27.181]]}, "run_times": ["r²SCAN+rVV10 relaxation of the 32-atom cell in our DFT code, 2 runs (32 atoms): 25 to 56 s each on 16 vCPUs (Intel Xeon).", "HSE06 levels of the 32-atom cell in our DFT code, 2 runs (32 atoms): 31 to 69 s each on 16 vCPUs (Intel Xeon).", "r²SCAN+rVV10 relaxation of a random cell of 256 atoms in our DFT code, 18 runs (256 atoms): 133 to 474 s each on 32 vCPUs (AMD EPYC, Intel Xeon).", "HSE06 levels of a random cell of 256 atoms in our DFT code, 12 runs (256 atoms): 122 to 459 s each on 32 vCPUs (AMD EPYC, Intel Xeon).", "HSE06 levels of a random cell of 256 atoms in our DFT code, 6 runs (256 atoms): 15 to 21 s each on one H100."]}